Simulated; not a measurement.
{"material": "amorphous Sn₄₇Ga₂₂In₂₂W₉ oxide", "nominal_atomic_percent": {"Ga": 7.67, "In": 7.67, "O": 65.16, "Sn": 16.38, "W": 3.14}, "how_its_cells_were_made": "The learned potential PET-MAD-S 1.6 cooled 6 melts of about 102 atoms (starting temperature 3200 to 3900 K) at 69 to 85 K/ps, with its pressure corrected to DFT's, to 45% of their starting temperature, and then to 300 K in a few ps. VASP, in r²SCAN+rVV10 without spin, then relaxed each glass's atoms and volume at 0 K. Springs kept the hot anions from pairing. So fast a quench leaves more disorder than a real glass has, and the composition may really crystallise or unmix.", "cell": "Number 6 of 6. One cell's values scatter about the glass's.", "atoms_in_the_cell": {"Ga": 8, "In": 8, "O": 67, "Sn": 17, "W": 3}, "structure": {"method": "A learned potential's quench, last relaxed in r²SCAN+rVV10 by our DFT code.", "cubic_cell_side_angstrom": 10.919, "positions_angstrom": {"Ga": [[9.17, 3.33, 5.53], [6.49, 1.94, 4.42], [5.97, 3.18, 8.81], [3.16, 8.64, 0.68], [2.57, 9.8, 6.18], [9.24, 0.87, 10.22], [6.24, 9.72, 5.53], [9.73, 7.03, 8.57]], "In": [[1.87, 0.24, 2.04], [7.3, 7.98, 0.19], [5.8, 5.56, 2.37], [1.96, 7.31, 8.53], [1.72, 0.09, 9.05], [3.71, 2.31, 10.51], [1.03, 1.53, 5.43], [0.41, 2.95, 0.29]], "O": [[1.93, 9.89, 0.02], [9.79, 5.36, 9.29], [10.61, 10.61, 9.92], [1.36, 6.2, 3.86], [4.66, 9.85, 0.55], [7.0, 9.58, 7.25], [0.21, 7.72, 9.64], [9.37, 10.49, 3.57], [7.78, 0.13, 9.35], [1.99, 7.33, 1.65], [9.78, 4.71, 6.56], [7.97, 6.8, 2.46], [5.0, 3.93, 10.2], [8.01, 8.81, 4.91], [4.4, 10.47, 6.07], [7.5, 3.06, 9.95], [2.92, 4.12, 3.5], [10.2, 7.6, 6.82], [7.37, 3.54, 5.11], [2.24, 0.77, 6.97], [9.15, 8.7, 0.91], [4.0, 6.54, 3.08], [2.75, 8.23, 5.09], [7.48, 6.69, 6.84], [0.18, 1.31, 1.58], [5.3, 0.83, 3.23], [2.38, 1.16, 3.91], [6.1, 1.45, 7.94], [3.64, 5.19, 1.04], [9.68, 5.14, 4.02], [2.83, 5.37, 8.89], [10.25, 6.19, 1.32], [6.99, 4.3, 7.79], [8.85, 2.34, 7.18], [10.45, 7.88, 4.21], [3.36, 7.59, 10.12], [2.09, 9.25, 7.87], [10.04, 2.46, 9.67], [3.14, 9.48, 2.55], [7.66, 2.15, 3.01], [6.94, 9.36, 1.86], [0.47, 9.49, 2.18], [10.16, 2.15, 4.51], [4.11, 3.12, 7.83], [5.18, 8.0, 6.62], [8.13, 7.72, 9.12], [9.73, 3.52, 1.77], [1.24, 4.49, 1.37], [3.98, 0.53, 9.07], [5.6, 6.43, 8.7], [0.93, 10.05, 5.12], [4.8, 2.44, 5.19], [5.65, 1.44, 0.18], [1.52, 3.44, 6.06], [8.44, 1.14, 0.92], [4.39, 5.41, 6.12], [6.21, 6.11, 4.41], [5.43, 3.42, 2.38], [5.43, 8.84, 4.12], [1.56, 6.15, 6.74], [1.79, 2.07, 9.89], [9.73, 10.74, 6.91], [5.76, 6.67, 0.57], [7.52, 4.62, 1.44], [3.08, 1.85, 1.48], [7.06, 0.53, 5.48], [6.01, 8.86, 9.54]], "Sn": [[10.86, 6.09, 5.5], [7.92, 0.54, 7.34], [4.26, 1.33, 6.94], [8.91, 3.79, 8.6], [4.47, 7.16, 4.9], [0.05, 9.04, 0.22], [9.47, 1.38, 2.71], [8.55, 8.73, 2.94], [9.91, 9.34, 5.57], [4.37, 5.87, 10.2], [7.0, 2.67, 1.08], [5.15, 9.96, 2.49], [3.88, 2.36, 3.27], [5.72, 10.79, 9.87], [2.8, 4.51, 7.05], [1.48, 8.3, 3.47], [6.45, 5.05, 6.05]], "W": [[2.38, 5.43, 2.36], [9.19, 5.24, 2.24], [6.51, 7.78, 7.92]]}}, "density": {"method": "The volume that VASP's r²SCAN+rVV10 gave after the learned potential's quench.", "known_error": "It was 4% from the measured density (root mean square) in 45 oxide glasses and dense films.", "g_per_cm3": 6.53}, "thermal_conductivity": {"method": "Calculated by the harmonic theory of Allen and Feldman, in r²SCAN+rVV10 without spin, by our plane-wave PAW DFT code. That relaxed the cell's atoms again at its volume, to 0.003 eV/Å, and found its force constants by perturbation theory, at 500 eV and Γ. They were interpolated to 4×4×4 wavevectors, with the long-ranged forces of the Born charges. A mode's diffusivity sums its couplings to the others by the heat flux, and we gave that sum's delta function a Gaussian's standard deviation of 1 meV, which is four spacings of the lower half of the modes. The modes have Bose–Einstein statistics, and the structure is frozen at every temperature. Anharmonicity, the long free paths of sound waves, any electrons' heat and a film's interfaces are left out.", "known_error": "It usually reads low, and it failed its check on films. For about 55 bulk oxide glasses at room temperature, it gave a median 0.8 of the measured value, and 0.65 to 1.1 for eight in ten. About a quarter of those were measured as diffusivities, which we multiplied by our own heat capacities. For 19 oxide and nitride films the median was 0.8 too, but that range was 0.5 to 1.6, and it predicted the changes between one laboratory's films no better than assuming none. In–Zn and In–Ga–Zn oxides read 0.45 to 0.75, and no oxide of Hf or Zr could be checked. Other temperatures are nearly unchecked, and the cold values can be much lower still, as Si₃N₄'s was at 100 K.", "at_300_k_w_per_m_k": 0.818, "along_x_y_and_z_at_300_k_w_per_m_k": [0.808, 0.847, 0.8], "by_temperature_w_per_m_k": {"100 K": 0.45, "150 K": 0.596, "200 K": 0.697, "250 K": 0.768, "300 K": 0.818, "400 K": 0.881, "500 K": 0.916, "600 K": 0.937}}, "dielectric_response": {"method": "Perturbation theory in r²SCAN+rVV10 by our DFT code, on a shifted 2×2×2 mesh, with the ions' part from the harmonic modes at Γ. One soft mode can dominate that part in a cell.", "known_error": "These weren't themselves checked against measurements. In 356 oxide cells both constants were a median 2% above those of a method in VASP, whose static constant erred by about 25% against measured oxides. That one was 1.6 to 1.8 times too high for five of nine films with much La or Zr, and only 0.4 to 0.6 of the four highest measured constants, those of Nb₂O₅, SrTa₂O₆, LaLuO₃ and a bismuth borate.", "electronic_dielectric_constant": 4.24, "static_dielectric_constant": 17.3, "mean_born_charges_e": {"Ga": 3.1, "In": 3.39, "O": -2.11, "Sn": 4.2, "W": 6.07}}, "run_times": ["r²SCAN+rVV10 relaxation, perturbation theory with a field and Allen–Feldman sums in our DFT code (103 atoms): 707 s on 16 vCPUs (AMD EPYC)."]}